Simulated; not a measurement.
{"formula": "Rb2VI4Cl2", "space_group": "C2/m", "property": "altermagnetism and spin splitting", "method": {"name": "r²SCAN+U+rVV10 (U = 1 eV on V)", "program": "dft", "known_error": "Its classing of a given order agreed with a second analysis for all 137 antiferromagnets in our tests, so it is as sure as the calculated order and structure."}, "notes": ["These values belong to the calculated collinear order, which may well not be the real one, and another order would have others.", "In the calculated order, spins are opposed in half of the V–V pairs at 7.47 Å and in half at 7.50 Å. The real crystal's pattern can be another.", "The values leave out spin–orbit coupling.", "The remaining notes are on the crystal's structure and ground state.", "In our tests on five chlorides and bromides, the gap in r²SCAN with a U was up to 1.5 eV too narrow.", "r²SCAN+U+rVV10 can choose the wrong magnetic order, or give one to a crystal that really has none.", "A U can give moments to a compound with one d electron that really has none, as it does the metal SrVO₃, and VO₂, whose ions really pair."], "caution": "The crystal's structure or ground state is in some doubt; see the notes after the results.", "values": {"is_altermagnet": false, "largest_spin_moment_within_a_sphere_μB": 1.03}, "structure": {"cell": {"a": 12.638, "b": 8.073, "c": 8.094, "beta": 130.18}, "sites": [["Rb", "4i", 0.2493, 0, 0.7848], ["V", "2a", 0, 0, 0], ["I", "8j", 0.024, 0.2426, 0.2653], ["Cl", "4i", 0.2308, 0, 0.2001]], "relaxed_in": "r²SCAN+U+rVV10 (U = 1 eV on V)", "starting_structure": "a calculated one, made by putting other elements into a structure from the Materials Project or the Crystallography Open Database and relaxing it with the learned potential PET-OMat"}, "ground_state": {"method": "r²SCAN+U+rVV10", "program": "dft", "energy_above_hull_meV_per_atom": 82, "magnetic_order": "antiferromagnetic", "kind_of_order_is_decided_in_this_method": false}, "notes_on_the_results": {"notes": ["It isn't an altermagnet, since a translation takes one spin's atoms to the other's, which makes the two spins' bands the same at every k-point. None of the orders that were searched is one.", "The remaining notes are on the crystal's structure and ground state.", "The magnetic order is undecided, since the lowest states are too close to rank with confidence. The spins lie 7.5 Å or more apart and hardly couple, so they would be paramagnetic at all but the lowest temperatures."]}}